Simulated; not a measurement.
{"formula": "CsCuIn2Br8", "space_group": "R-3", "property": "relaxed structure and formation energy", "method": {"name": "r²SCAN+rVV10", "program": "dft"}, "notes": ["The hull is built from a list of measured and predicted phases of these elements, in the same method. Most of those were relaxed by a learned potential and then loosely by DFT, which in a few left the potential's cell as it was.", "In our tests the cohesive energies of 22 transition metals missed by 0.4 eV per atom on average, and a compound carries its elements' errors in proportion.", "A label such as Br1 counts that element's sites, in the structure's order.", "The formation energy is relative to bcc Cs, fcc Cu, fcc In and solid Br₂.", "Our list of phases has no other structure of this formula, so none was compared.", "r²SCAN binds monovalent Cu in halides too weakly against divalent Cu and the metal, by 0.3 to 0.5 eV for each Cu atom in our tests against measurement. So it makes the real CuCl, CuBr and CuI unstable, and halides with less Cu too stable.", "r²SCAN+rVV10 puts Cu's and Ag's filled d levels too high, so such a compound's gap is typically 1 to 2 eV too narrow, and can close."], "structure": {"cell": {"a": 6.772, "c": 28.644}, "sites": [["Cs", "3a", 0, 0, 0], ["Cu", "3b", 0, 0, 0.5], ["In", "6c", 0, 0, 0.2443], ["Br", "6c", 0, 0, 0.3326], ["Br", "18f", 0.0259, 0.3321, 0.5533]], "relaxed_in": "r²SCAN+rVV10", "before_relaxation": {"source": "a calculated one from the Alexandria database", "space_group": "R-3", "cell": {"a": 7.009, "c": 30.838}, "sites": [["Cs", "3a", 0, 0, 0], ["Cu", "3b", 0, 0, 0.5], ["In", "6c", 0, 0, 0.2406], ["Br", "6c", 0, 0, 0.3238], ["Br", "18f", 0.0106, 0.3168, 0.5515]]}}, "values": {"formation_energy_eV_per_atom": -1.049, "energy_above_hull_meV_per_atom": 55, "cohesive_energy_eV_per_atom": 2.89, "band_gap_eV": 1.3, "gap_is_direct": false, "least_direct_gap_eV": 1.32, "density_g_per_cm3": 4.66, "volume_Å3_per_atom": 31.6, "magnetic_order": "none", "dimensions_of_bonding": 3, "is_polar": false, "nearest_neighbours_Å": {"In–Br": 2.53, "Cu–Br": 2.65, "Cs–Br": 3.91}, "neighbours": {"Cs": "12 Br at 3.91 Å [CsBr₁₂ cuboctahedron]", "Cu": "6 Br at 2.65 Å [CuBr₆ octahedron]", "In": "4 Br at 2.53 Å [InBr₄ tetrahedron, angles 106 to 113°]", "Br1": "1 In at 2.53 Å and 3 Cs at 3.91 Å", "Br2": "1 In at 2.53 Å, 1 Cu at 2.65 Å (In–Br–Cu 120°) and 1 Cs at 3.91 Å"}, "lowest_mixture_of_other_formulas": [{"formula": "InBr3", "space_group": "C2/m", "share_of_atoms": 0.444, "formation_energy_eV_per_atom": -1.007, "structure_is_from": "the Materials Project"}, {"formula": "Cs3In2Br9", "space_group": "P6_3/mmc", "share_of_atoms": 0.389, "formation_energy_eV_per_atom": -1.537, "structure_is_from": "Alexandria"}, {"formula": "Cu3Br4", "space_group": "P-43m", "share_of_atoms": 0.146, "formation_energy_eV_per_atom": -0.405, "structure_is_from": "OQMD"}, {"formula": "Cu", "share_of_atoms": 0.021}], "energy_above_that_mixture_meV_per_atom": 55}, "notes_on_the_results": {"notes": ["DFT reaches this structure both by itself and after a learned potential has taken the relaxation's first steps. No distortion of lower symmetry was looked for, except any that an order of spins or orbitals brings, so the crystal may be unstable against one.", "Through its 6 Br, Cu shares corners with 6 In. Through its 4 Br, In shares corners with 3 Cu. That count leaves out Cs.", "No moments survive from a start with parallel spins.", "The band gap is indirect, from the zone-boundary point k = (0, 0, 1.5) to Γ. The least direct gap lies at Γ. Here k is in the reciprocal axes of the conventional cell."], "on_the_method": {"known_error": "On compounds with a large volume per atom in our tests, it missed measured formation enthalpies by 0.06 eV per atom and volumes by 1.7% on average. Its competing phases and elements may have used any of our builds. Put on one zero, their energies agreed within 0.13 meV per atom in nine of ten, but about one magnetic run in fifty ended in another state."}}, "run_times": {"relaxation_and_ground_state": ["The learned potential PET-MAD, first guess at the structure, which DFT may not use (12 atoms): 13 s on 4 vCPUs (Intel Xeon).", "r²SCAN+rVV10 single point, 3 runs (12 atoms): from 11 s (25 k-points, spin-polarised) to 18 s (108 k-points) on 4 vCPUs (Intel Xeon), summing to 41 s.", "r²SCAN+rVV10 relaxation, 2 runs (12 atoms, 25 k-points): 6 s (2 steps) and 8 s (6 steps) on 16 vCPUs (Intel Xeon).", "r²SCAN+rVV10 relaxation (12 atoms, 16 k-points, 6 steps): 24 s on 4 vCPUs (Intel Xeon).", "r²SCAN+rVV10 single point with band energies (12 atoms, 32 k-points, bands at 51 k-points): 8 s on 16 vCPUs (Intel Xeon).", "r²SCAN+rVV10 single point with band energies (12 atoms, 32 k-points, bands at 6 k-points): 12 s on 4 vCPUs (Intel Xeon).", "Together these used 12 vCPU-minutes."]}}